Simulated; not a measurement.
{"formula": "BaTb2ZnO5", "space_group": "Pnma", "property": "electric field gradients and quadrupole couplings", "method": {"name": "r²SCAN", "program": "our DFT code", "known_error": "In our tests on 74 crystals, 83 quadrupole couplings of various elements lay typically 10% from the measured ones, and within 25% four times in five, though small ones can be far off."}, "notes": ["The gradients are for atoms at rest. Vzz is the tensor's principal value of largest size. A coupling is the size of eQVzz/h, for the isotope's tabulated quadrupole moment Q (Stone, IAEA, INDC(NDS)-0833, 2021). A site's number counts its element's sites in the structure's order.", "Any hyperfine field from the 4f moments of Tb is left out.", "The remaining notes are on the crystal's structure and ground state.", "Tb is calculated as trivalent, with its 4f electrons held in the core, so their moment and levels are left out. Its PAW file is pslibrary's, regenerated with an added f projector that was set by agreement with VASP.", "Tb's filled 4f level can really lie above the anions' bands, and narrow the gap greatly.", "The gap in r²SCAN is usually too narrow, unless a real 4f level lies inside it."], "caution": "Some of these results are doubtful; see the notes after them.", "values": {"sites": {"Ba": {"Vzz_1e21_V_per_m2": 11.6, "asymmetry": 0.0, "isotope": "137Ba", "quadrupole_coupling_size_MHz": 66.0, "highest_NQR_line_MHz": 33.0}, "Tb1": {"Vzz_1e21_V_per_m2": null}, "Tb2": {"Vzz_1e21_V_per_m2": null}, "Zn": {"Vzz_1e21_V_per_m2": 4.32, "asymmetry": 0.12, "Vzz_axis": "at 31° to its shortest bond (to O)", "isotope": "67Zn", "quadrupole_coupling_size_MHz": 12.8, "highest_NQR_line_MHz": 3.82}, "O1": {"Vzz_1e21_V_per_m2": 3.7, "asymmetry": 0.0, "isotope": "17O", "quadrupole_coupling_size_MHz": 2.29, "highest_NQR_line_MHz": 0.687}, "O2": {"Vzz_1e21_V_per_m2": 2.71, "asymmetry": 0.56, "isotope": "17O", "quadrupole_coupling_size_MHz": 1.68, "highest_NQR_line_MHz": 0.477}, "O3": {"Vzz_1e21_V_per_m2": 2.15, "asymmetry": 0.84, "isotope": "17O", "quadrupole_coupling_size_MHz": 1.33, "highest_NQR_line_MHz": 0.362}}}, "structure": {"cell": {"a": 12.373, "b": 5.727, "c": 7.092}, "sites": [["Ba", "4c", 0.1, 0.25, 0.0768], ["Tb", "4c", 0.2077, 0.25, 0.6197], ["Tb", "4c", 0.4254, 0.25, 0.9], ["Zn", "4c", 0.3495, 0.25, 0.309], ["O", "4c", 0.3997, 0.25, 0.5727], ["O", "8d", 0.0657, 0.5037, 0.6665], ["O", "8d", 0.2248, 0.0022, 0.3572]], "relaxed_in": "r²SCAN", "starting_structure": "a measured one from the Crystallography Open Database"}, "ground_state": {"method": "r²SCAN", "program": "our DFT code", "energy_above_hull_meV_per_atom": 0, "magnetic_order_without_4f_moments": "none"}, "notes_on_the_results": {"notes": ["In 10²¹ V/m², Vzz comes out as +5.01 (asymmetry 0.12) at Tb1 and −2.03 (asymmetry 0.20) at Tb2. That isn't given as a value, since the 4f electrons are frozen as a round shell, which leaves out their own gradient.", "Among the atoms of Zn, Vzz lies along 2 different directions.", "Where the asymmetry is near 1, Vzz's sign and axis say little."]}, "run_times": {"this_property": ["Our DFT code, r²SCAN single point with electric field gradients (36 atoms, 80 k-points): 19 s on 16 vCPUs (AMD EPYC)."]}}